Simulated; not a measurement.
{"material": "amorphous SiO₂/largely crystalline HfO₂ with an oxide layer of 50% Al and 50% Tc", "family": "dipole layers between amorphous silica and largely crystalline hafnia", "design": {"dopant": "Tc", "codopant": "Al", "share": 50}, "added_cations_1e14_per_cm2": {"Al": 3.63, "Tc": 3.63}, "method": "Learned potentials made this structure. NEP89 quenched the two films, and PET-MAD relaxed them, and then, with every mass set to 25 u, melted the middle of the stack at 5000 K, held it at 3200 K for 4.5 ps, cooled it to 1400 K in 9 ps and then to 100 K, and relaxed it. r²SCAN at 500 eV (PAW, Γ point, dipole correction) then relaxed it for up to 12 steps, towards 0.12 eV/Å. Atoms tagged 0 stayed where the potentials put them, and those tagged 2 moved as one body. The undoped stacks' and crystalline oxides' values were calculated beforehand in the DFT code, with the same PAW files. A threshold shift is the vacuum step of a blank, which is the same stack with a layer of HfO₂, less this stack's. In trials with Tc alone, no chain of bonds joined the silica to the hafnia in 8 of 11 cells. The shift of such a cell is that of two separate faces with the oxide between them, and not of a bonded gate stack.", "check_against_measurements": "This method missed its check: for six elements, differences between mean shifts were 0.32 V off, where 0.25 was allowed and predicting no change gives 0.44. That supports a large change's direction, and not its size. The other quantities are unchecked. Measured with Al alone, in other stacks: +40 mV for each 10¹⁴/cm² (Suarez-Segovia et al., IEEE Electron Device Letters), and +0.12 V for 0.56 nm of its oxide (Zheng et al., IEEE Transactions on Electron Devices, 2022). No measured shift was compared for Tc.", "limits": "There is no silicon channel, gate metal or fixed charge, and the layer was put at the interface by hand. The potentials have no explicit long-range electrostatics. PET-MAD's energies favour large dipoles more than r²SCAN's do, so it probably exaggerates differences between layers. The slab's free faces can set its gap. The melt's height is fixed by an assumed volume for each oxide, which the added thickness mostly repeats.", "note": "This is one small glass. Its step scatters from glass to glass by 0.6 to 1.2 V, depending on the layer, so only the mean of many is a prediction. A state's shares are as the DFT code divides it among the atoms, and another division would give other shares.", "zero_of_the_shifts": "The blank only adds HfO₂ to HfO₂, which should shift nothing, yet its vacuum step lies 0.26 ± 0.05 V from that of the stack with no layer, for an unknown cause. So the zero of these shifts is unsure by about that much, and those from the blank were mostly more negative than the measured ones.", "r2SCAN": {"vacuum_step_hafnia_less_silica_eV": -2.205, "slab_gap_eV": 1.549, "highest_filled_state_shares": {"O": 0.96, "Si": 0.03, "Hf": 0.0, "Al": 0.01, "Tc": 0.0}, "lowest_empty_state_shares": {"O": 0.48, "Si": 0.01, "Hf": 0.02, "Al": 0.0, "Tc": 0.49}, "threshold_shift_V": 0.68, "largest_force_left_eV_per_angstrom": 0.102, "dopants": {"Al": {"effective_coordination_number": 4.14, "oxygen_bond_angstrom": 1.779, "share_of_its_oxygens_on_Si": 0.27, "share_of_its_oxygens_on_Hf": 0.6}, "Tc": {"effective_coordination_number": 3.88, "oxygen_bond_angstrom": 1.715, "share_of_its_oxygens_on_Si": 0.06, "share_of_its_oxygens_on_Hf": 0.44}}, "Si_O_Si_bridges": 45, "oxygens_on_one_Si": 6, "O_O_bonds": 0}, "structure_from_the_learned_potentials": {"cell_angstrom": [10.5, 10.5, 30.0], "elements": "O Si Si O O O Si O O O O Si O Si Si O Si Si O O O Si Si O O O O O O O O O Si O O O Si Si O O O Si O O O O Si O Si O Si O O O O Si O O Si Si O O Si Si O O Si O Si O O O Hf O O Hf O O Hf O O O Hf Hf Hf O O Hf O O Hf O O Hf O O O Hf O O O O O O Hf Hf O O O O O O O O O O O Hf Hf O O O O O O Hf Hf O O Hf O O Hf Hf Hf O O O O Hf O Hf Hf Hf O Al O Al O Tc O Tc O O O Al O Al O Tc O O O O O Tc O O O O O O", "tags": "1101111001111010111110111011011110010100000000110000011001111100100100001221221122211221221112221111111221112112122212211121221222112222211112211111111111111111111111111111", "positions_angstrom": [[1.501, 2.515, 9.388], [1.862, 8.231, 9.155], [0.545, 3.571, 8.613], [0.406, 2.54, 11.768], [10.334, 4.438, 9.77], [8.14, 2.658, 11.584], [5.366, 0.48, 11.942], [4.433, 6.752, 5.026], [5.133, 9.379, 5.522], [9.305, 0.805, 12.898], [4.849, 5.498, 9.253], [9.626, 5.643, 10.573], [2.643, 0.594, 16.354], [8.955, 9.348, 6.662], [7.902, 0.335, 13.555], [5.259, 4.156, 5.082], [0.574, 7.927, 11.666], [9.74, 8.742, 14.32], [4.301, 9.756, 12.033], [5.382, 0.902, 10.34], [8.44, 5.197, 11.587], [8.358, 6.497, 7.916], [2.85, 9.721, 11.335], [5.93, 4.144, 12.07], [3.004, 3.23, 11.503], [4.256, 7.725, 7.463], [8.957, 6.587, 9.42], [0.275, 6.343, 11.498], [6.817, 6.023, 7.84], [6.812, 10.423, 12.438], [9.991, 8.414, 12.769], [1.335, 4.018, 20.226], [6.262, 0.502, 9.054], [9.848, 2.943, 7.638], [9.446, 10.3, 7.876], [2.175, 0.691, 11.296], [4.066, 5.213, 5.46], [1.834, 2.269, 10.992], [5.896, 3.523, 7.492], [5.955, 1.586, 5.567], [10.474, 4.151, 5.349], [6.244, 3.152, 5.946], [1.408, 8.662, 7.699], [2.59, 8.597, 5.459], [10.284, 9.016, 5.737], [8.441, 7.936, 7.236], [7.32, 4.042, 11.301], [9.577, 0.849, 10.281], [6.064, 0.06, 6.18], [7.864, 3.404, 5.76], [1.165, 8.214, 6.166], [2.559, 4.74, 5.012], [1.379, 4.453, 7.515], [7.499, 1.54, 8.679], [1.988, 8.58, 12.16], [1.242, 4.994, 5.964], [0.971, 6.608, 5.995], [2.511, 6.723, 9.071], [9.494, 1.777, 11.618], [8.601, 0.384, 9.101], [7.364, 9.825, 9.474], [7.056, 4.124, 9.701], [9.262, 3.897, 6.424], [3.867, 6.323, 8.253], [2.985, 9.206, 9.797], [5.434, 0.229, 7.68], [4.122, 8.143, 5.865], [0.535, 8.398, 10.101], [6.134, 4.733, 8.553], [9.126, 5.378, 7.066], [7.634, 10.082, 6.023], [3.843, 5.244, 7.059], [6.458, 1.268, 16.302], [5.548, 7.652, 23.171], [5.546, 10.375, 22.978], [0.753, 5.709, 19.58], [9.047, 7.651, 23.17], [7.299, 5.166, 24.932], [5.619, 8.113, 20.85], [4.465, 4.307, 19.813], [9.05, 10.375, 22.978], [0.296, 2.725, 24.982], [9.047, 3.873, 24.559], [8.868, 2.47, 20.888], [9.665, 10.119, 18.401], [3.796, 5.166, 24.933], [9.045, 2.401, 23.17], [6.609, 0.42, 19.441], [3.796, 7.974, 24.984], [7.297, 2.724, 24.988], [8.801, 7.658, 20.31], [1.134, 9.523, 17.853], [4.891, 1.691, 12.847], [9.048, 9.122, 24.561], [0.298, 7.974, 24.984], [0.298, 10.416, 24.935], [2.893, 3.735, 16.82], [4.457, 2.9, 18.176], [7.263, 6.928, 21.37], [0.223, 1.787, 21.416], [7.557, 3.958, 21.136], [9.236, 6.002, 19.281], [2.621, 6.192, 18.861], [0.296, 5.166, 24.933], [2.048, 3.872, 24.559], [5.737, 3.31, 21.17], [4.956, 0.783, 17.917], [4.838, 9.896, 20.021], [7.297, 10.415, 24.935], [2.54, 8.496, 19.682], [8.924, 8.285, 18.14], [9.049, 5.126, 22.975], [3.937, 2.071, 21.442], [2.048, 10.374, 22.978], [5.548, 5.126, 22.976], [5.548, 2.401, 23.172], [6.073, 2.438, 19.353], [5.548, 3.872, 24.559], [7.297, 6.537, 23.459], [10.292, 1.072, 16.896], [7.983, 2.881, 16.937], [0.39, 6.991, 21.138], [2.048, 2.4, 23.17], [9.414, 3.517, 19.076], [3.797, 2.725, 24.985], [3.797, 1.286, 23.461], [2.091, 2.286, 20.746], [7.298, 7.974, 24.986], [2.046, 5.126, 22.976], [2.047, 9.122, 24.56], [7.102, 1.439, 21.369], [3.982, 6.803, 21.386], [0.296, 6.536, 23.458], [5.548, 9.122, 24.561], [0.296, 1.286, 23.46], [2.047, 7.652, 23.168], [3.797, 10.416, 24.936], [7.349, 9.145, 20.166], [0.69, 6.778, 17.697], [1.437, 9.019, 21.183], [2.81, 1.922, 18.824], [7.296, 1.286, 23.461], [3.797, 6.537, 23.458], [3.237, 10.363, 18.749], [5.919, 7.526, 15.842], [9.619, 7.086, 17.023], [7.544, 0.156, 17.606], [4.084, 6.031, 19.785], [8.997, 5.405, 16.717], [4.615, 8.567, 15.746], [10.18, 9.288, 20.287], [2.933, 4.739, 15.39], [5.302, 10.155, 15.538], [5.352, 7.103, 19.251], [3.869, 4.087, 14.056], [2.061, 7.83, 18.051], [8.771, 1.008, 19.54], [4.45, 3.319, 12.48], [0.545, 9.745, 14.792], [8.344, 4.266, 17.885], [6.863, 4.842, 18.39], [3.734, 8.3, 14.358], [8.346, 9.54, 14.453], [3.549, 6.231, 15.92], [5.427, 2.931, 16.482], [1.05, 0.677, 15.743], [1.367, 4.991, 14.873], [2.027, 0.251, 20.379], [1.087, 1.958, 14.677], [7.349, 1.424, 14.584], [9.763, 7.584, 15.384], [3.537, 8.626, 17.263]]}, "structure_after_r2SCAN": {"cell_angstrom": [10.5, 10.5, 30.0], "elements": "O Si Si O O O Si O O O O Si O Si Si O Si Si O O O Si Si O O O O O O O O O Si O O O Si Si O O O Si O O O O Si O Si O Si O O O O Si O O Si Si O O Si Si O O Si O Si O O O Hf O O Hf O O Hf O O O Hf Hf Hf O O Hf O O Hf O O Hf O O O Hf O O O O O O Hf Hf O O O O O O O O O O O Hf Hf O O O O O O Hf Hf O O Hf O O Hf Hf Hf O O O O Hf O Hf Hf Hf O Al O Al O Tc O Tc O O O Al O Al O Tc O O O O O Tc O O O O O O", "tags": "1101111001111010111110111011011110010100000000110000011001111100100100001221221122211221221112221111111221112112122212211121221222112222211112211111111111111111111111111111", "positions_angstrom": [[1.488, 2.506, 9.394], [1.867, 8.228, 9.146], [0.545, 3.571, 8.613], [0.385, 2.523, 11.778], [10.33, 4.425, 9.779], [8.122, 2.644, 11.588], [5.345, 0.462, 11.923], [4.433, 6.752, 5.026], [5.133, 9.379, 5.522], [9.277, 0.798, 12.914], [4.849, 5.498, 9.255], [9.616, 5.63, 10.57], [2.601, 0.527, 16.319], [8.955, 9.348, 6.662], [7.868, 0.292, 13.525], [5.259, 4.156, 5.082], [0.559, 7.92, 11.64], [9.688, 8.69, 14.276], [4.274, 9.748, 12.043], [5.367, 0.889, 10.33], [8.438, 5.18, 11.594], [8.358, 6.497, 7.916], [2.828, 9.716, 11.338], [5.922, 4.13, 12.074], [2.982, 3.214, 11.511], [4.256, 7.725, 7.463], [8.951, 6.581, 9.427], [0.265, 6.336, 11.496], [6.817, 6.023, 7.84], [6.792, 10.389, 12.399], [9.957, 8.416, 12.725], [1.251, 3.894, 20.163], [6.261, 0.492, 9.049], [9.848, 2.943, 7.638], [9.446, 10.3, 7.876], [2.148, 0.683, 11.312], [4.066, 5.213, 5.46], [1.809, 2.258, 10.994], [5.896, 3.523, 7.492], [5.955, 1.586, 5.567], [10.474, 4.151, 5.349], [6.244, 3.152, 5.946], [1.408, 8.662, 7.699], [2.59, 8.597, 5.459], [10.284, 9.016, 5.737], [8.441, 7.936, 7.236], [7.313, 4.032, 11.299], [9.558, 0.82, 10.301], [6.064, 0.06, 6.18], [7.864, 3.404, 5.76], [1.165, 8.214, 6.166], [2.559, 4.74, 5.012], [1.379, 4.453, 7.515], [7.498, 1.536, 8.699], [1.96, 8.576, 12.162], [1.242, 4.994, 5.964], [0.971, 6.608, 5.995], [2.514, 6.722, 9.078], [9.473, 1.762, 11.623], [8.594, 0.369, 9.102], [7.356, 9.812, 9.466], [7.052, 4.12, 9.704], [9.262, 3.897, 6.424], [3.867, 6.323, 8.253], [2.976, 9.208, 9.804], [5.434, 0.229, 7.68], [4.122, 8.143, 5.865], [0.533, 8.396, 10.086], [6.134, 4.733, 8.553], [9.126, 5.378, 7.066], [7.634, 10.082, 6.023], [3.843, 5.244, 7.059], [6.404, 1.185, 16.289], [5.487, 7.508, 23.136], [5.486, 10.231, 22.942], [0.692, 5.592, 19.517], [8.987, 7.507, 23.134], [7.239, 5.021, 24.897], [5.567, 7.991, 20.823], [4.392, 4.199, 19.789], [8.989, 10.231, 22.943], [0.236, 2.581, 24.947], [8.987, 3.728, 24.524], [8.812, 2.356, 20.863], [9.62, 10.016, 18.377], [3.736, 5.022, 24.897], [8.985, 2.257, 23.134], [6.555, 0.3, 19.416], [3.736, 7.83, 24.949], [7.236, 2.58, 24.952], [8.742, 7.539, 20.262], [1.096, 9.438, 17.789], [4.882, 1.672, 12.839], [8.988, 8.978, 24.526], [0.238, 7.83, 24.949], [0.238, 10.272, 24.9], [2.822, 3.636, 16.778], [4.398, 2.787, 18.153], [7.214, 6.808, 21.332], [0.165, 1.67, 21.384], [7.478, 3.818, 21.128], [9.172, 5.896, 19.218], [2.56, 6.078, 18.81], [0.236, 5.022, 24.897], [1.988, 3.728, 24.524], [5.66, 3.187, 21.151], [4.892, 0.676, 17.864], [4.782, 9.777, 19.988], [7.237, 10.27, 24.9], [2.477, 8.381, 19.617], [8.875, 8.195, 18.084], [8.989, 4.981, 22.94], [3.872, 1.944, 21.408], [1.988, 10.23, 22.942], [5.488, 4.982, 22.941], [5.488, 2.257, 23.137], [5.989, 2.307, 19.339], [5.488, 3.728, 24.524], [7.236, 6.393, 23.424], [10.269, 1.03, 16.941], [7.922, 2.802, 16.871], [0.34, 6.859, 21.09], [1.988, 2.256, 23.134], [9.306, 3.427, 19.052], [3.737, 2.581, 24.95], [3.737, 1.141, 23.425], [2.025, 2.168, 20.712], [7.238, 7.829, 24.951], [1.986, 4.981, 22.941], [1.987, 8.977, 24.525], [7.051, 1.306, 21.335], [3.903, 6.697, 21.349], [0.236, 6.392, 23.423], [5.488, 8.978, 24.526], [0.236, 1.142, 23.424], [1.987, 7.508, 23.133], [3.737, 10.272, 24.9], [7.293, 9.019, 20.121], [0.63, 6.686, 17.642], [1.395, 8.878, 21.134], [2.739, 1.802, 18.79], [7.236, 1.142, 23.426], [3.736, 6.393, 23.423], [3.183, 10.255, 18.719], [5.888, 7.366, 15.866], [9.561, 6.997, 16.963], [7.496, 0.07, 17.582], [4.014, 5.923, 19.751], [8.914, 5.334, 16.667], [4.6, 8.415, 15.707], [10.138, 9.161, 20.242], [2.864, 4.662, 15.368], [5.28, 10.001, 15.518], [5.287, 6.99, 19.226], [3.844, 4.045, 14.06], [2.012, 7.718, 17.987], [8.722, 0.897, 19.517], [4.444, 3.293, 12.452], [0.486, 9.703, 14.797], [8.27, 4.177, 17.829], [6.783, 4.704, 18.365], [3.782, 8.126, 14.289], [8.301, 9.488, 14.418], [3.459, 6.158, 15.92], [5.368, 2.847, 16.474], [0.994, 0.617, 15.762], [1.299, 4.888, 14.837], [1.978, 0.127, 20.364], [1.015, 1.904, 14.711], [7.273, 1.343, 14.572], [9.733, 7.527, 15.334], [3.492, 8.528, 17.195]]}, "run_times": ["melt and quench of 2 cells with the learned potential PET-MAD, 64 runs (172 atoms): 3,551 to 6,414 s each on 4 vCPUs (AMD EPYC, Intel Xeon).", "r²SCAN relaxation, 128 runs (172 atoms): 168 to 1,793 s each on 16 vCPUs (AMD EPYC, Intel Xeon).", "HSE06 single point, 2 runs (172 atoms): 1,101 to 1,253 s each on 16 vCPUs (AMD EPYC, Intel Xeon)."]}